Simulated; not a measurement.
{"formula": "Na2ScNpTe4", "space_group": "P2/m", "property": "Mössbauer parameters", "of": {"nucleus": "237Np"}, "method": {"name": "r²SCAN+rVV10", "program": "dft", "known_error": "In our tests its isomer shifts missed 6 measured ones by 6 mm/s on average, of a range of 92."}, "notes": ["The parameters are for atoms at rest. They are calculated with harder PAW data than usual. Velocities are for the γ ray of 59.54 keV. The coupling is eQVzz, for the ground level's tabulated quadrupole moment Q of +3886 mb (Stone, IAEA, INDC(NDS)-0833, 2021).", "The isomer shift is against NpAl₂, from the density at the nucleus by a straight line that is fitted to the measured shifts of 6 sites. So few sites, of which only one is in a metal, make the known error itself unsure. The one of Np(VI) was missed by 16 mm/s when it was left out of the fit. We haven't compared this nucleus's calculated couplings with measured ones.", "Spin–orbit coupling is left out, which can move the gradients at and beside Np and Te. In our tests it moved some heavy elements' by next to nothing, and Bi's in Bi₂Se₃ by over half.", "The gradients are those of the magnetic state, whose order, uneven filling of the orbitals or slight distortion can give a site a gradient or an asymmetry that the structure's symmetry forbids.", "The remaining notes are on the crystal's structure and ground state.", "A partly filled 5f shell has several states in r²SCAN, and a calculation can end in one that is up to 0.1 eV per atom above the lowest, with another gap and another ranking of the magnetic orders.", "The ground state's moments on neptunium are the spins alone, without the orbital moments that spin–orbit coupling brings. The real moments on neptunium, and their order, may be quite different, or they may vanish.", "The ground state's two gaps alone don't show whether spin–orbit coupling has inverted the bands.", "With moments on an open 5f shell, the gap in r²SCAN+rVV10 was typically one to two thirds of HSE06's in our tests, both without spin–orbit coupling, which may narrow them.", "With spin–orbit coupling a gap in r²SCAN+rVV10 is usually too narrow, unless the bands are inverted, so it needn't be nearer the real one than the gap without.", "r²SCAN+rVV10 can choose the wrong magnetic order, or give one to a crystal that really has none."], "structure": {"cell": {"a": 7.57, "b": 4.369, "c": 7.824, "beta": 108.81}, "sites": [["Na", "1a", 0, 0, 0], ["Na", "1e", 0.5, 0.5, 0], ["Sc", "1f", 0, 0.5, 0.5], ["Np", "1g", 0.5, 0, 0.5], ["Te", "2m", 0.2279, 0, 0.7279], ["Te", "2n", 0.2386, 0.5, 0.2636]], "relaxed_in": "r²SCAN+rVV10", "starting_structure": "a calculated one from the Alexandria database"}, "values": {"sites": {"Np": {"isomer_shift_mm_per_s": 23, "quadrupole_coupling_mm_per_s": null}}}, "ground_state": {"method": "r²SCAN+rVV10", "program": "dft", "energy_above_hull_meV_per_atom": 17, "magnetic_order": "antiferromagnetic"}, "notes_on_the_results": {"notes": ["At Np the calculation gives a quadrupole coupling eQVzz of +5.16 mm/s, from Vzz = +2.64 along c and η = 0.03, with Vzz in 10²¹ V/m².", "No quadrupole coupling is given as a value, since the f shell may be partly filled, and this calculation can't be relied on for which of its orbitals are filled.", "No hyperfine field is given, since at Np it usually comes mostly from the 5f electrons' orbital moment, which needs spin–orbit coupling."]}, "run_times": {"this_property": ["r²SCAN+rVV10 single point with electric field gradients (16 atoms, 96 k-points, spin-polarised, 800 eV cutoff): 6.2 min on 16 vCPUs (Intel Xeon)."]}}